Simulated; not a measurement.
{"formula": "CaCoHf2N4", "space_group": "Cmcm", "property": "Bader charges", "method": {"name": "r²SCAN, with Bader's analysis of the density", "program": "our DFT code", "known_error": "In our tests on over 100 crystals, our DFT code's and VASP's mean charges of an element differed by 0.01 e in the median, and by about 0.3 e at most, in perchlorates, where our DFT code's match a calculation with all the electrons."}, "notes": ["Sites are numbered by element in the order of the structure's list, and are given only where an element's atoms differ by 0.05 e or more.", "A Bader charge is not an oxidation state: in a salt it's usually smaller, and in an alloy it also counts how the atoms share the space.", "Our own script averages the atoms' charges, and gives any maximum of the density on a bond between two like atoms of a non-metal or metalloid to those atoms.", "The values leave out spin–orbit coupling.", "The remaining notes are on the crystal's structure and ground state.", "r²SCAN can choose the wrong magnetic order, or give one to a crystal that really has none.", "r²SCAN puts the magnetic metals Cr, Fe and Co too low in energy beside many of their compounds, so this crystal's energy above the hull may be too high."], "caution": "The crystal's structure or ground state is in some doubt; see the notes after the results.", "values": {"mean_charges_e": {"Ca": 1.5, "Co": 0.86, "Hf": 2.34, "N": -1.76}, "charges_of_unlike_sites_e": {"N1": -1.86, "N2": -1.65, "N3": -1.76}, "mean_basin_volumes_Å3": {"Ca": 12.0, "Co": 9.4, "Hf": 10.6, "N": 13.7}}, "structure": {"cell": {"a": 3.224, "b": 10.875, "c": 11.134}, "sites": [["Ca", "4c", 0, 0.1049, 0.25], ["Co", "4c", 0, 0.8409, 0.25], ["Hf", "8f", 0, 0.3666, 0.051], ["N", "4a", 0, 0, 0], ["N", "4c", 0, 0.4373, 0.25], ["N", "8f", 0, 0.2616, 0.6088]], "relaxed_in": "r²SCAN", "starting_structure": "a calculated one from the Alexandria database"}, "ground_state": {"method": "r²SCAN", "program": "our DFT code", "energy_above_hull_meV_per_atom": 53, "magnetic_order": "antiferromagnetic"}, "notes_on_the_results": {"notes": ["The remaining notes are on the crystal's structure and ground state.", "In its magnetic order, a distortion shifts atoms by up to 0.01 Å, which is averaged out in the structure that is given.", "Without a U, the gap in r²SCAN of a compound with moments on an open d shell can be several times too narrow."]}, "run_times": {"this_property": ["Our DFT code, r²SCAN single point with Bader charges (32 atoms, 96 k-points, spin-polarised): 2.2 min on 16 vCPUs (Intel Xeon)."]}}